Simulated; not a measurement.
{"formula": "YMg2Pd3", "space_group": "P4/mmm", "property": "orbital make-up of the electronic states", "method": {"name": "r²SCAN, with Löwdin's projections of the states", "program": "our DFT code", "known_error": "In our tests on 61 crystals, our DFT code and VASP agreed within 0.05 eV on a centre and 1 point on a share nine times in ten, but another choice of orbitals often changes a share by 10 to 60% of itself, and typically moves a centre by 0.1 eV, or by 0.3 for an early metal's d and 0.7 for a metal's p."}, "notes": ["Our DFT code projects the states on free atoms' orbitals, made orthogonal by Löwdin's method, and our own script averages over energy, so counts and shares are approximate.", "A shell's centre is the mean energy of the middle 80% of its filled states, over all its element's atoms, and its marks are the means around their 10% and 90% points. Its count includes its share of the bonds, so a formally empty shell has one too.", "Energies are from the Fermi level, and states are counted down to −12 eV, or −17 for Y 4d. A shell may have gaps between its marks, so its centre is a mean and needn't be a level. Weight in a distant band can pull a mark far out, and the centre too.", "Densities of states are of both spins, and are converged to about 5%, except beside narrow peaks and in dips. Those at the Fermi level are averaged over about 0.1 eV, so beside a steep edge they take in its tail.", "The d shell of Y is wide enough to take in part of the neighbours' states, so its weight in the filled states and at the Fermi level can be too high."], "caution": "Some of these results are doubtful; see the notes after them.", "structure": {"cell": {"a": 3.311, "c": 9.694}, "sites": [["Y", "1a", 0, 0, 0], ["Mg", "2g", 0, 0, 0.3455], ["Pd", "1d", 0.5, 0.5, 0.5], ["Pd", "2h", 0.5, 0.5, 0.1885]], "relaxed_in": "r²SCAN", "starting_structure": "a calculated one from the Alexandria database"}, "values": {"filled_shells": {"Y 4d": {"electrons_per_atom": 2.1, "centre_eV": -2.58, "lower_mark_eV": -4.4, "upper_mark_eV": -0.4}, "Pd 4d": {"electrons_per_atom": 9.5, "centre_eV": -3.27, "lower_mark_eV": -4.3, "upper_mark_eV": -2.2}}, "states_at_the_fermi_level_per_eV_per_atom": 0.42, "mean_states_per_eV_per_atom_in_ranges_from_the_fermi_level": {"−1.5 to 0 eV": 0.34, "−0.3 to 0 eV": 0.36, "0 to 0.3 eV": 0.43, "0 to 1.5 eV": 0.5}, "shares_at_the_fermi_level_percent": {"Y 4d": 26, "Pd 4d": 20, "the rest": 54}, "states_at_the_fermi_level_per_eV_per_atom_of_its_element": {"Y 4d": 0.65, "Pd 4d": 0.17}}, "ground_state": {"method": "r²SCAN", "program": "our DFT code", "energy_above_hull_meV_per_atom": 43, "magnetic_order": "none"}, "notes_on_the_results": {"notes": ["Within 1.5 eV of the Fermi level the density of states, per eV and atom and averaged over about 0.1 eV, is highest (0.63) at +1.35 eV. Within 1.5 eV of the Fermi level it is lowest (0.26) at −1.30 eV.", "The rest of the states lies in shells that aren't named, such as most elements' outer s, or in no orbital, as between the atoms. At the Fermi level it is so large that the named shells are a poor description. Most metals' empty p shells aren't projected on, so their neighbours' counts and shares take in part of that weight."]}, "run_times": {"this_property": ["Our DFT code, r²SCAN single point with density of states (6 atoms, 484 k-points, 2,800-point k-mesh for the density of states): 28 s on 4 vCPUs (AMD EPYC)."]}}